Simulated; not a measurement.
{"formula": "C6H13Cl3CoN2", "space_group": "P2_1", "property": "Bader charges", "method": {"name": "r²SCAN+rVV10, with Bader's analysis of the density", "program": "our DFT code", "known_error": "In our tests on over 100 crystals, our DFT code's and VASP's mean charges of an element differed by 0.01 e in the median, and by about 0.3 e at most, in perchlorates, where our DFT code's match a calculation with all the electrons."}, "notes": ["Sites are numbered by element in the order of the structure's list, and are given only where an element's atoms differ by 0.05 e or more.", "A Bader charge is not an oxidation state: in a salt it's usually smaller, and in an alloy it also counts how the atoms share the space.", "Our own script averages the atoms' charges, and gives any maximum of the density on a bond between two like atoms of a non-metal or metalloid to those atoms.", "The remaining notes are on the crystal's structure and ground state.", "Without a U, the gap in r²SCAN+rVV10 of a compound with moments on an open d shell can be several times too narrow.", "r²SCAN+rVV10 can choose the wrong magnetic order, or give one to a crystal that really has none."], "caution": "The crystal's structure or ground state is in some doubt; see the notes after the results.", "structure": {"cell": {"a": 6.657, "b": 12.333, "c": 6.821, "beta": 117.36}, "sites": [["N", "2a", 0.0175, 0, 0.287], ["N", "2a", 0.233, 0.3386, 0.7565], ["H", "2a", 0.0232, 0.9426, 0.0013], ["H", "2a", 0.0329, 0.7683, 0.5233], ["H", "2a", 0.0447, 0.7486, 0.2701], ["H", "2a", 0.0526, 0.5616, 0.4644], ["H", "2a", 0.1235, 0.0654, 0.3082], ["H", "2a", 0.1867, 0.5424, 0.0436], ["H", "2a", 0.2549, 0.3106, 0.0693], ["H", "2a", 0.2326, 0.9319, 0.5932], ["H", "2a", 0.2583, 0.5925, 0.7398], ["H", "2a", 0.2359, 0.3969, 0.4705], ["H", "2a", 0.2943, 0.8947, 0.374], ["H", "2a", 0.447, 0.4086, 0.0599], ["H", "2a", 0.4615, 0.4444, 0.7224], ["Co", "2a", 0.4428, 0.2096, 0.8001], ["C", "2a", 0.0082, 0.8067, 0.3698], ["C", "2a", 0.1045, 0.4693, 0.9519], ["C", "2a", 0.1488, 0.5298, 0.6309], ["C", "2a", 0.1603, 0.9072, 0.4207], ["C", "2a", 0.2736, 0.3789, 0.9771], ["C", "2a", 0.281, 0.4269, 0.6361], ["Cl", "2a", 0.2084, 0.763, 0.9582], ["Cl", "2a", 0.2969, 0.078, 0.9203], ["Cl", "2a", 0.4345, 0.1668, 0.4767]], "relaxed_in": "r²SCAN+rVV10", "starting_structure": "a measured one from the Crystallography Open Database"}, "values": {"mean_charges_e": {"N": -1.07, "H": 0.11, "Co": 1.16, "C": 0.26, "Cl": -0.69}, "charges_of_unlike_sites_e": {"H1": 0.1, "H2": 0.08, "H3": 0.09, "H4": 0.09, "H5": 0.49, "H6": 0.08, "H7": 0.08, "H8": 0.09, "H9": 0.11, "H10": 0.05, "H11": 0.07, "H12": 0.08, "H13": 0.07, "C1": 0.28, "C2": 0.24, "C3": 0.23, "C4": 0.25, "C5": 0.27, "C6": 0.29}, "mean_basin_volumes_Å3": {"N": 8.5, "H": 5.6, "Co": 11.9, "C": 8.0, "Cl": 32.4}}, "ground_state": {"method": "r²SCAN+rVV10", "program": "our DFT code", "energy_above_hull_meV_per_atom": 145, "magnetic_order": "ferromagnetic", "kind_of_order_is_decided_in_this_method": false}, "notes_on_the_results": {"notes": ["The remaining notes are on the crystal's structure and ground state.", "The magnetic order is undecided, since the lowest states are too close to rank with confidence.", "The gap depends on the order: in r²SCAN+rVV10 and on the same k-points, another state, with opposed spins and no net moment, has a gap that is 0.06 eV wider."]}, "run_times": {"this_property": ["Our DFT code, r²SCAN+rVV10 single point with Bader charges (50 atoms, 108 k-points, spin-polarised): 1.8 min on 16 vCPUs (AMD EPYC)."]}}